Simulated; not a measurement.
{"formula": "WAl2", "space_group": "Cmcm", "property": "optical response and colour of a metal", "method": {"name": "r²SCAN", "program": "dft", "known_error": "In our tests on 21 metals, its reflectance near 633 nm missed the measured one by 4 percentage points in the median, but by 19 to 28 in copper, TiN and AuAl₂, and in an earlier test by 38 in VN."}, "notes": ["The spectrum is that of independent particles, without local fields or spin–orbit coupling. The free electrons' damping isn't calculated, but taken as 0.1 eV. The transitions between bands are smeared by 0.1 eV, and their lifetimes, which would smooth peaks and dips, are left out.", "A reflectance is a flat surface's at normal incidence, and the colour is that of its mirror reflection in daylight. They and ε are means over polarisations. The film is free-standing and has that mean ε, and the sunlight is AM1.5G. The sphere is far smaller than the wavelength, and a value for a range is a mean over photon energy. The dip is the lowest clear local minimum from 390 to 750 nm, and its place is only rough.", "The lowest plasmon is taken as the first energy at which ε₁ rises through zero with an ε₂ under 2, or under 5 if that zero is sharp. The strongest peak of energy loss can lie far higher. Over 8 eV ε₁ often grazes zero, so the plasmon can be many eV wide, and another zero could have counted. Its energy hasn't been tested against measurement."], "values": {"unscreened_plasma_energy_of_free_electrons_eV": 2.3, "least_unscreened_plasma_energy_over_polarisations_eV": 1.86, "polarisation_of_plasmon_and_onset": "along a", "lowest_plasmon_eV": 19.77, "interband_onset_eV": null, "reflectance_percent": {"450 nm": 49, "550 nm": 45, "633 nm": 45, "650 nm": 45}, "permittivity_at_633_nm": {"ε1": 15, "ε2": 15}, "dip_in_reflectance": {"wavelength_nm": 600, "reflectance_percent": 44}, "interband_ε2": {"0.5 eV": 20, "0.75 eV": 13, "1 eV": 23, "1.25 eV": 16, "1.5 eV": 13, "2 eV": 14, "3 eV": 18, "5 eV": 14}, "colour_CIELAB": {"L*": 73, "a*": -1, "b*": -3, "C*": 3}, "sunlight_absorbed_by_an_opaque_piece_percent": 53, "daylight_through_a_10_nm_film_percent": 24, "width_of_hyperbolic_range_eV": 0.0, "absorption_of_a_small_sphere_in_water_um2_per_um3": {"400 to 700 nm": 8.0, "700 to 1350 nm": 3.5}, "mean_interband_ε2_from_800_to_2500_nm": 16}, "structure": {"cell": {"a": 3.706, "b": 13.195, "c": 3.681}, "sites": [["W", "4c", 0, 0.0957, 0.25], ["Al", "4c", 0, 0.43, 0.25], ["Al", "4c", 0, 0.7479, 0.25]], "relaxed_in": "r²SCAN", "starting_structure": "a calculated one from the Alexandria database"}, "ground_state": {"method": "r²SCAN", "program": "dft", "energy_above_hull_meV_per_atom": 53, "magnetic_order": "none"}, "notes_on_the_results": {"notes": ["The free electrons' plasma energy is 2.30 eV (2.5 along a, 1.9 along b and 2.5 along c). The plasmon is given for light polarised along a, where the crystal conducts best. That polarisation's ε₁ first rises through zero at 0.61 eV, but with an ε₂ of 10 that is too damped to count as a plasmon. The lowest zero that is sharp, or has little loss, is the plasmon at 19.77 eV.", "Up to 8 eV, the mean ε₂ of the transitions between bands has local peaks of 23 at 1.0 eV, 21 at 2.6 eV, 18 at 4.2 eV and 16 at 6.2 eV. For light polarised along a, the ε₂ of the transitions between bands is already over 1 at 0.3 eV, the lowest energy that is looked at, so no onset is given. A clear window, in which it stays under 1 just above the plasmon, is looked for only where the plasmon lies under 5 eV.", "At 633 nm, depending on the polarisation, it reflects 46% along a, 48% along b and 40% along c, a contrast of 7 points by the unrounded values.", "The absorption of a small sphere of it in water has no strong, clear peak between 0.5 and 5 eV, but rises to 32 μm² per μm³ by 5 eV. The sphere's plasmon needs ε₁ near −3.5 and a small ε₂.", "From 4.23 eV to 6.29 eV, ε₁ is negative for one polarisation and positive for another, and that is the widest of several such stretches. But to count as hyperbolic it has to be larger in size than ε₂ in both, and no such range is 0.05 eV wide. Within that stretch it comes nearest at 5.80 eV, where ε is −4.0 + 13i along a, 7.9 + 16i along b and −1.1 + 15i along c."]}, "run_times": {"this_property": ["r²SCAN single point with independent-particle optics (6 atoms, 672 k-points, 336-point k-mesh for the optics, 59 bands, k·p interpolation between the k-points): 1.7 min on 4 vCPUs (Intel Xeon)."]}}